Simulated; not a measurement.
{"formula": "CsSrCl3", "space_group": "P4/mbm", "property": "band gap", "method": {"name": "HSE06, without phonons or spin–orbit coupling, but for the values that name the coupling", "program": "dft"}, "structure": {"cell": {"a": 7.775, "c": 5.727}, "sites": [["Cs", "2c", 0, 0.5, 0.5], ["Sr", "2a", 0, 0, 0], ["Cl", "2b", 0, 0, 0.5], ["Cl", "4g", 0.1861, 0.6861, 0]], "relaxed_in": "r²SCAN+rVV10", "starting_structure": "a calculated one from the Materials Cloud three-dimensional crystals database, as copied in the data set Massive Atomic Diversity"}, "values": {"band_gap_eV": 6.62, "gap_type": "indirect", "valence_top_at": "Z", "conduction_bottom_at": "Γ", "least_direct_gap_eV": 6.67, "least_direct_gap_at": "Γ", "band_gap_with_spin_orbit_eV": 6.6}, "ground_state": {"method": "r²SCAN+rVV10", "program": "dft", "energy_above_hull_meV_per_atom": 21, "band_gap_eV": 5.89, "magnetic_order": "none"}, "notes_on_the_results": {"notes": ["The gap with spin–orbit coupling is HSE06's, less the 0.02 eV that the coupling takes from the gap in r²SCAN on this structure."], "on_the_method": {"known_error": "In our tests on 19 halides to which it gave over 6 eV, HSE06 was 2 eV narrower than the measured gap on average."}}, "run_times": {"this_property": ["HSE06 single point (10 atoms, 16 k-points): 9 s on 16 vCPUs (AMD EPYC).", "r²SCAN single point, 2 runs (10 atoms): 7 s (36 k-points) and 12 s (175 k-points) on 4 vCPUs (AMD EPYC).", "r²SCAN single point with band energies, 2 runs (10 atoms, 36 k-points): 9 s (bands at 6 k-points) and 14 s (bands at 39 k-points) on 4 vCPUs (AMD EPYC).", "r²SCAN+SOC single point with band energies (10 atoms, 36 k-points, with a search for the band edges over many further k-points): 12 s on 16 vCPUs (AMD EPYC).", "Together these used 8.4 vCPU-minutes.", "Of these, the runs added for a study of the band edges with spin–orbit coupling (methods run: r²SCAN, r²SCAN+SOC) used 6.0 vCPU-minutes.", "A calculation may also rest on runs that weren't added for it."]}}